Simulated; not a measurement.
{"subject": "A step of wet etching: the Ge–Ge bond of GeH(GeH₃)(OH)–GeH₃, attacked in water by H₂O₂ with HF, as an oxidant, with 3 further water molecules", "context": "The cluster is a free molecule that stands for one site of germanium, with no lattice to hold it. The etchant is met in mixtures of HF and H₂O₂. Clusters and etchants are crossed systematically, so this needn't be a workable etch, and one step's rate isn't a film's etch rate.", "cluster_smiles": "[OH][GeH:1]([GeH3])[GeH3:2]", "etchant_smiles": "[OH:3][OH:4].F", "numbered_atoms": "1 is the centre, 2 leaves it, and 3 or an atom like it attacks, and parts from 4. Protons on N, O, S and halogens are free to move, so the names are of the starting forms.", "total_charge": 0, "method": {"search": "A learned potential (OrbMol-v2), with a correction for the solvent that we fitted to DFT, searched at random for the complexes, intermediates and saddles, with protons passing directly or by way of the other molecules. It kept only paths on which the named etchant breaks the named bond, though a water may bind the centre too, and which leave the cluster's other bonds whole. So an attack by another of the molecules, on another bond or on a capping group may be faster. Most of that search ran on a quicker network that we taught to copy the potential, which then refined the lowest. A further search sought only a 1,2-shift, in which the oxidant's O binds one end of the bond, and the other end moves on to it as the oxidant splits. All structures are closed shells, so no path by way of radicals, or of the solid's own electrons and holes, was searched.", "structures_and_vibrations": "B3LYP-D4 in PySCF, in a C-PCM continuum of water with SMD's radii (but at least 2 Å for metals), then converged the lowest candidates, followed each saddle downhill to both its ends by relaxations in short steps, and gave the vibrations, by differences of its forces. Its basis is def2-SVP on H to F, and def2-TZVP on heavier atoms without the main groups' f functions, with diffuse functions on N, chalcogens and halogens. Every structure, vibration and energy here is from DFT or beyond. ", "energies": "Final energies are single points by PySCF, in the def2-TZVPD basis with density fitting, in SMD's continuum of water at 25 °C, with SMD18's radii for Br and I and at least 2 Å for each metal. Elements past Kr have def2's scalar-relativistic core potentials, and there is no other relativity, no spin–orbit coupling and no counterpoise correction. The second continuum is C-PCM, with 1.2 times the van der Waals radii (1.32 Å for H, and at least 2.4 Å for metals) and no surface tensions. The values in a vacuum are on the same structures. There most ions with two or more negative charges don't bind their last electrons, which only the basis holds in. CCSD(T) is a composite estimate of its basis limit in a vacuum, with ωB97M-V's solvation energy added: Hartree–Fock in quadruple zeta, MP2's correlation extrapolated from triple and quadruple zeta (both by PySCF), and Psi4's DLPNO-CCSD(T) less its local MP2 in triple zeta, with its normal cut-offs, but for a tight one on pairs and looser ones on triples. The bases are jun-cc-pV(n+d)Z for H, B to F and Al to Cl, cc-pwCVnZ for the d block, and aug-cc-pwCVnZ less its highest diffuse shell for the heavier p block, with core potentials from Cu on. The d block's outer cores and the heavier p block's d shells are correlated, and other cores are frozen. On 14 small reactions of ours, the local approximation was 0.014 eV (0.6% of their mean size) from canonical CCSD(T) on average, and at most 0.04 eV (3%), and bound every complex a little too weakly.", "charges_and_bond_orders": "Charges, Wiberg's bond orders (both in intrinsic atomic orbitals) and frontier levels are ωB97M-V's in SMD. Atoms are numbered by their lines in that point's own structure, and angles are in degrees.", "free_energies": "A free energy adds to each method's energy the zero-point and thermal terms of a rigid rotor and harmonic oscillator, with Grimme's free-rotor entropy for soft modes, at 1 mol/L. Each state is the lowest arrangement that was found for it, with no symmetry number or entropy of conformers, so values are for one bond. Changes of conformer and of hydrogen bonds, the moves of protons away from an intermediate's centre or within the reactants' and products' complexes, and a metal's uptake of water are all taken to be fast.", "barriers_and_rates": "The barrier is the largest rise in free energy along the path, from the separate reactants, their complex, or any intermediate that is reached before that rise's top. B3LYP-D4, with estimated thermal terms, judges which minima off the path are so reached. But where such a minimum seemed deep enough to raise the barrier, and its way in lay within about 30 kJ/mol of that top, ωB97M-V at 25 °C settles it for all methods. Every method's barrier is along the path that is lowest by ωB97M-V, which needn't be its own lowest. Rates are Eyring's, with no tunnelling or recrossing. The continuum is that of pure water at 25 °C at every temperature, which is a rough stand-in for a hot or concentrated bath, and its own entropy is counted in the energy. Bringing molecules together costs a gas's entropy here, so a barrier from the separate reactants probably grows too fast with temperature, by roughly 15 kJ/mol in 100 K, and these rates give no reliable activation energy."}, "known_errors": "These calculations missed their check against measurements, in every method. On 31 measured rates of molecules in water, ωB97M-V's barriers are 13 kJ/mol (17%) off on average, which is over a hundredfold in rate. It orders 49 of 53 clearly different pairs of molecules' rates rightly, but its differences are about as far off as the measured ones are large. Against 19 etch rates of Si, Ge and their compounds, each taken as one site's barrier, it's 27 kJ/mol (30%) off, and orders only 16 of 21 clear pairs rightly, so it doesn't predict selectivities. Its 22 activation energies are 30 kJ/mol (51%) too low on average. No molecule tested an oxidation, fluoride's attack on Si, or any bond of Si or Ge but Si–O, and nothing tested HfO₂, ZrO₂, a low-k film or any III–V compound but AlN. For bonds of Ge, ωB97M-V rightly makes SiGe slower than Si in TMAH, but with a barrier 40 kJ/mol (46%) too high. That of Ge in H₂O₂ is 57 (83%) too high, which wrongly makes it slower than Si there, though it really etches far faster. In our oxidations by peroxides, ωB97M-V is on average 14 kJ/mol (about 12% of the barrier) above CCSD(T) at 100 highest saddles whose O–O is over 1.7 Å, by up to 49, but on average level with it at 292 shorter ones. So a barrier with a long O–O is probably too high, and its choice between two mechanisms with unlike O–O lengths is unreliable. The products' complex is the lowest oxidised form that was found, which may lie further steps beyond the last saddle. In our own tests, three new searches in place of the one, with an earlier and less thorough way of following them up, moved 102 barriers by 4 kJ/mol (6%) on average, 13 of them by over 10, and by at most 26. Converging and vibrating the structures again in a triple-zeta basis on every atom moved 21 smaller cases' barriers by 1.2 kJ/mol (1.4%) on average, and by at most 4. The forces leave out the grid's response. Adding it, on a finer grid, moved 34 structures' free energies by 0.3 kJ/mol on average (0.4% of a typical barrier), and by at most 3.", "separate_reactants": {"about": "The zero of every level is the cluster alone at 1 mol/L, and the etchant together with its waters at 1 mol/L, each in the continuum. That leaves out the coming together of HF and H₂O₂ from a dilute bath, whose free energy is +10 kJ/mol by ωB97M-V at 1 mol/L, from three waters round each.", "cluster": {"centre": "Ge2", "centre's_charge": 0.59, "centre's_neighbours": [{"atoms": "Ge2–Ge4", "group": "GeH₃, which leaves", "length_ang": 2.443, "bond_order": 0.96, "charge": 0.25}, {"atoms": "Ge2–O1", "group": "OH", "length_ang": 1.845, "bond_order": 0.73, "charge": -0.89, "hydrogen_bonds_accepted": 0, "angle_from_the_leaving_atom": 108}, {"atoms": "Ge2–Ge3", "group": "GeH₃", "length_ang": 2.444, "bond_order": 0.96, "charge": 0.25, "angle_from_the_leaving_atom": 114}, {"atoms": "Ge2–H6", "group": "H", "length_ang": 1.544, "bond_order": 0.95, "charge": -0.09, "angle_from_the_leaving_atom": 112}], "highest_filled_eV": -9.004, "lowest_empty_eV": 1.026}, "etchant_with_its_waters": {"molecules": "H₂O₂ + HF + 3 H₂O", "highest_filled_eV": -10.851}}, "mechanism": "oxidation in several steps", "lowest_path_found": [{"point": "the reactants' complex", "molecules": "Ge₃H₉O⁺ + H₂O₂ + F⁻ + 3 H₂O", "free_energy_at_25_C_kJ_per_mol": {"ωB97M-V": 16.7, "PBE0-D3(BJ)": 11.1, "r²SCAN-D4": 10.6, "LC-ωPBE-D3(BJ)": 13.4, "ωB97M-V in C-PCM": 28.2}, "energy_without_thermal_terms_by_ωB97M-V_kJ_per_mol": -42.5, "centre": "Ge2", "centre's_charge": 0.55, "centre's_neighbours": [{"atoms": "Ge2–Ge4", "group": "GeH₃, which leaves", "length_ang": 2.439, "bond_order": 0.98, "charge": 0.3}, {"atoms": "Ge2–O1", "group": "OH₂", "length_ang": 1.909, "bond_order": 0.6, "charge": -0.71, "hydrogen_bonds_accepted": 0, "angle_from_the_leaving_atom": 102}, {"atoms": "Ge2–Ge3", "group": "GeH₃", "length_ang": 2.442, "bond_order": 0.97, "charge": 0.28, "angle_from_the_leaving_atom": 116}, {"atoms": "Ge2–H12", "group": "H", "length_ang": 1.539, "bond_order": 0.96, "charge": -0.06, "angle_from_the_leaving_atom": 115}]}, {"point": "held point 1", "what": "No lower saddle was found for this part, in which Ge2–O5 forms and H19 moves from O5 to F7. In its place this is the structure relaxed with Ge2–O5 held apart, from which DFT falls to the bonded side when it's let go.", "force_left_on_that_bond_eV_per_ang": 0.1, "free_energy_at_25_C_kJ_per_mol": {"ωB97M-V": 61.4, "PBE0-D3(BJ)": 59.3, "r²SCAN-D4": 61.5, "LC-ωPBE-D3(BJ)": 55.4, "ωB97M-V in C-PCM": 86.8}, "energy_without_thermal_terms_by_ωB97M-V_kJ_per_mol": 8.7, "centre": "Ge2", "centre's_charge": 0.52, "centre's_neighbours": [{"atoms": "Ge2–Ge4", "group": "GeH₃, which leaves", "length_ang": 2.44, "bond_order": 0.97, "charge": 0.31}, {"atoms": "Ge2–O1", "group": "OH₂", "length_ang": 1.955, "bond_order": 0.55, "charge": -0.67, "hydrogen_bonds_accepted": 0, "angle_from_the_leaving_atom": 102}, {"atoms": "Ge2–Ge3", "group": "GeH₃", "length_ang": 2.441, "bond_order": 0.97, "charge": 0.29, "angle_from_the_leaving_atom": 117}, {"atoms": "Ge2–O5", "group": "OH(O)", "length_ang": 3.457, "bond_order": 0, "charge": -0.48, "hydrogen_bonds_accepted": 0, "angle_from_the_leaving_atom": 76}, {"atoms": "Ge2–H12", "group": "H", "length_ang": 1.535, "bond_order": 0.96, "charge": -0.06, "angle_from_the_leaving_atom": 116}]}, {"point": "intermediate 1", "what": "an adduct", "molecules": "Ge₃H₁₀O₃ + HF + 3 H₂O", "free_energy_at_25_C_kJ_per_mol": {"ωB97M-V": 21.4, "PBE0-D3(BJ)": 25.7, "r²SCAN-D4": 23.6, "LC-ωPBE-D3(BJ)": 23.1, "ωB97M-V in C-PCM": 21.8}, "energy_without_thermal_terms_by_ωB97M-V_kJ_per_mol": -28.6, "centre": "Ge2", "centre's_charge": 0.52, "centre's_neighbours": [{"atoms": "Ge2–Ge4", "group": "GeH₃, which leaves", "length_ang": 2.436, "bond_order": 0.97, "charge": 0.29}, {"atoms": "Ge2–O1", "group": "OH₂", "length_ang": 2.478, "bond_order": 0.18, "charge": -0.76, "hydrogen_bonds_accepted": 0, "angle_from_the_leaving_atom": 83}, {"atoms": "Ge2–Ge3", "group": "GeH₃", "length_ang": 2.438, "bond_order": 0.97, "charge": 0.27, "angle_from_the_leaving_atom": 120}, {"atoms": "Ge2–O5", "group": "O(O)", "length_ang": 1.989, "bond_order": 0.49, "charge": -0.45, "hydrogen_bonds_accepted": 1, "angle_from_the_leaving_atom": 99}, {"atoms": "Ge2–H12", "group": "H", "length_ang": 1.537, "bond_order": 0.94, "charge": -0.07, "angle_from_the_leaving_atom": 117}]}, {"point": "saddle 1", "what": "Between the two ends of its descents, Ge4–O6 forms, Ge2–Ge4 breaks, O5–O6 breaks and H21 moves from O1 to F7.", "unstable_mode_per_cm": "508i", "that_mode_mostly_changes": ["O5–O6", "Ge4–O6"], "free_energy_at_25_C_kJ_per_mol": {"ωB97M-V": 134.8, "PBE0-D3(BJ)": 123.2, "r²SCAN-D4": 92.9, "LC-ωPBE-D3(BJ)": 154.1, "ωB97M-V in C-PCM": 135.0}, "energy_without_thermal_terms_by_ωB97M-V_kJ_per_mol": 90.5, "centre": "Ge2", "centre's_charge": 0.66, "centre's_neighbours": [{"atoms": "Ge2–Ge4", "group": "GeH₃, which leaves", "length_ang": 2.546, "bond_order": 0.74, "charge": 0.28}, {"atoms": "Ge2–O1", "group": "OH", "length_ang": 1.995, "bond_order": 0.47, "charge": -0.82, "hydrogen_bonds_accepted": 1, "angle_from_the_leaving_atom": 89}, {"atoms": "Ge2–Ge3", "group": "GeH₃", "length_ang": 2.436, "bond_order": 0.96, "charge": 0.26, "angle_from_the_leaving_atom": 122}, {"atoms": "Ge2–O6", "group": "O(O)", "length_ang": 1.99, "bond_order": 0.47, "charge": -0.5, "hydrogen_bonds_accepted": 1, "angle_from_the_leaving_atom": 68}, {"atoms": "Ge2–H12", "group": "H", "length_ang": 1.54, "bond_order": 0.93, "charge": -0.1, "angle_from_the_leaving_atom": 118}], "other_changing_bonds": [{"atoms": "O1–H21", "length_ang": 1.34, "bond_order": 0.32}, {"atoms": "Ge4–O6", "length_ang": 2.579, "bond_order": 0.19}, {"atoms": "O5–O6", "length_ang": 1.682, "bond_order": 0.7}, {"atoms": "F7–H21", "length_ang": 1.046, "bond_order": 0.51}], "other_imaginary_modes_counted_as_real_per_cm": ["97i"]}, {"point": "the products' complex", "molecules": "Ge₃H₈O₂ + HF + 4 H₂O", "free_energy_at_25_C_kJ_per_mol": {"ωB97M-V": -361.1, "PBE0-D3(BJ)": -350.7, "r²SCAN-D4": -360.5, "LC-ωPBE-D3(BJ)": -363.2, "ωB97M-V in C-PCM": -361.6}, "energy_without_thermal_terms_by_ωB97M-V_kJ_per_mol": -416.1, "centre": "Ge2", "centre's_charge": 1.03, "centre's_neighbours": [{"atoms": "Ge2–Ge4", "group": "GeH₃(O), which leaves", "length_ang": 3.256, "bond_order": 0, "charge": 0.81}, {"atoms": "Ge2–O1", "group": "OH", "length_ang": 1.821, "bond_order": 0.74, "charge": -0.86, "hydrogen_bonds_accepted": 1}, {"atoms": "Ge2–Ge3", "group": "GeH₃", "length_ang": 2.435, "bond_order": 0.95, "charge": 0.27}, {"atoms": "Ge2–O5", "group": "O(Ge)", "length_ang": 1.814, "bond_order": 0.73, "charge": -0.91, "hydrogen_bonds_accepted": 1}, {"atoms": "Ge2–H12", "group": "H", "length_ang": 1.541, "bond_order": 0.91, "charge": -0.1}]}], "barrier": {"at_25_C_kJ_per_mol": {"ωB97M-V": 134.8, "PBE0-D3(BJ)": 123.2, "r²SCAN-D4": 92.9, "LC-ωPBE-D3(BJ)": 154.1, "ωB97M-V in C-PCM": 135.0}, "range_over_the_methods_kJ_per_mol": 61.2, "that_range_as_percent_of_ωB97M-V's_barrier": 45, "by_ωB97M-V_it_runs": "from the separate reactants to saddle 1", "its_parts_by_ωB97M-V_kJ_per_mol": {"energy_in_a_vacuum": 116.9, "the_continuum": -26.4, "zero_point_energy": -4.9, "thermal_enthalpy": 3.6, "minus_T_times_entropy": 45.5}, "the_same_rise_by_the_structures'_B3LYP-D4_kJ_per_mol": 113.5}, "rates": [{"celsius": 25, "barrier_by_ωB97M-V_kJ_per_mol": 134.8, "log10_of_the_rate_per_second_with_1_mol_per_L_of_etchant_with_its_parts_together": {"ωB97M-V": -10.8, "PBE0-D3(BJ)": -8.8, "r²SCAN-D4": -3.5, "LC-ωPBE-D3(BJ)": -14.2, "ωB97M-V in C-PCM": -10.9}}, {"celsius": 80, "barrier_by_ωB97M-V_kJ_per_mol": 144.1, "log10_of_the_rate_per_second_with_1_mol_per_L_of_etchant_with_its_parts_together": {"ωB97M-V": -8.4, "PBE0-D3(BJ)": -6.7, "r²SCAN-D4": -2.2, "LC-ωPBE-D3(BJ)": -11.3, "ωB97M-V in C-PCM": -8.5}}], "net_reaction": {"about": "That bond's reaction with the neutral reagent, between separate molecules in the continuum with no explicit water, each at 1 mol/L but for water, which is pure. The path's own products may differ from these, as by taking up water. Against eight measured equilibria, ωB97M-V's net reactions are 28 kJ/mol (109%) too favourable for the four in which HF replaces a borate's OH, and 6 (47%) off on average for the rest.", "smiles": "OO + [OH][GeH]([GeH3])[GeH3] >> O + [OH][GeH]([GeH3])[O][GeH3]", "free_energy_at_25_C_kJ_per_mol": {"ωB97M-V": -367.7, "PBE0-D3(BJ)": -350.6, "r²SCAN-D4": -360.7, "LC-ωPBE-D3(BJ)": -366.3, "CCSD(T)": -373.7, "ωB97M-V in C-PCM": -362.1}, "energy_without_thermal_terms_by_ωB97M-V_kJ_per_mol": -383.4}, "other_saddles_or_held_points": {"about": "These are the structures' own B3LYP-D4 energies, with no thermal terms, above the reactants' complex. None is on the paths above.", "list": [{"between": ["the reactants' complex", "an adduct"], "is_a_saddle": true, "energy_kJ_per_mol": 28.0, "changing_bonds_ang": ["Ge–O 3.30"]}, {"between": ["the products' complex", "a side reaction's product"], "is_a_saddle": true, "energy_kJ_per_mol": 110.1, "changing_bonds_ang": ["O–Ge 2.16", "Ge–Ge 2.59", "Ge–F 3.38", "Ge–O 2.37", "O–O 1.76", "O–H 1.35", "F–H 1.04"]}, {"between": ["the reactants' complex", "the products' complex"], "is_a_saddle": true, "energy_kJ_per_mol": 124.6, "changing_bonds_ang": ["Ge–Ge 2.62", "Ge–O 2.28", "Ge–O 2.43", "O–O 1.76"]}, {"between": ["the reactants' complex", "the products' complex"], "is_a_saddle": true, "energy_kJ_per_mol": 138.2, "changing_bonds_ang": ["O–H 1.02", "Ge–Ge 2.55", "Ge–O 2.51", "Ge–O 2.11", "O–O 1.62", "O–H 1.30", "F–H 1.07", "O–H 1.56"]}]}, "starts_in_the_search": 16414, "series": ["Ge(GeH₃)–GeH₃, with H or OH on the centre, in which what changes is the number of OH groups on the centre", "GeH(GeH₃)(OH)–GeH₃ with each etchant"], "structures_ang": {"the separate cluster": ["O 2.057 -0.289 0.924", "Ge 0.764 0.193 -0.300", "Ge -0.419 -1.825 -1.007", "Ge -0.672 1.883 0.724", "H 1.656 -0.690 1.712", "H 1.636 0.779 -1.431", "H -1.472 -1.474 -2.078", "H 0.562 -2.861 -1.594", "H -1.140 -2.458 0.201", "H -1.389 1.284 1.951", "H 0.155 3.101 1.184", "H -1.737 2.357 -0.285"], "the reactants' complex": ["O -1.000 0.795 -0.673", "Ge -0.222 2.331 0.151", "Ge 1.903 1.593 1.101", "Ge -1.943 2.967 1.759", "O 0.513 -3.730 -0.297", "O 0.907 -2.588 0.490", "F 0.152 -0.267 -2.492", "O -1.077 -2.588 -2.126", "O -1.328 -1.123 1.024", "O 2.290 -1.296 -1.368", "H -0.469 0.359 -1.496", "H -0.100 3.253 -1.076", "H 2.382 2.651 2.112", "H 2.970 1.419 0.003", "H 1.679 0.253 1.823", "H -1.494 4.242 2.495", "H -3.277 3.223 1.035", "H -2.113 1.820 2.771", "H -0.128 -3.334 -0.959", "H 1.498 -2.073 -0.140", "H -1.164 0.046 0.001", "H -0.649 -1.713 -2.311", "H -1.949 -2.369 -1.765", "H -0.511 -1.670 0.890", "H -1.262 -0.775 1.926", "H 2.854 -0.577 -1.045", "H 1.536 -0.848 -1.835"], "held point 1": ["O 2.245 -0.436 0.935", "Ge 0.932 0.394 -0.252", "Ge -0.054 -1.498 -1.438", "Ge 2.321 1.925 -1.548", "O -1.343 2.566 -1.686", "O -1.369 1.990 -3.009", "F -2.953 1.184 -0.416", "O -1.140 -0.746 3.084", "O -2.870 -0.902 1.025", "O 1.141 -1.985 2.532", "H 2.976 -0.886 0.475", "H 0.071 1.021 0.853", "H -0.610 -2.521 -0.432", "H 1.053 -2.152 -2.285", "H -1.178 -0.991 -2.354", "H 3.714 1.287 -1.695", "H 1.681 2.100 -2.935", "H 2.435 3.285 -0.839", "H -2.006 1.974 -1.164", "H -0.577 1.422 -3.011", "H -2.884 -0.083 0.433", "H -0.942 0.196 3.202", "H 0.273 -1.535 2.764", "H -2.597 -1.631 0.449", "H -1.768 -0.780 2.309", "H 1.627 -2.077 3.366", "H 1.819 -1.120 1.636"], "intermediate 1": ["O 2.415 -0.248 0.520", "Ge 0.440 0.748 -0.598", "Ge -0.085 -1.539 -1.257", "Ge 2.137 2.021 -1.797", "O -1.179 1.685 -1.274", "O -1.300 1.492 -2.700", "F -3.276 0.978 -0.363", "O -0.942 -0.471 3.065", "O -2.889 -1.185 1.271", "O 1.412 -1.742 2.531", "H 2.907 -0.839 -0.071", "H 0.130 1.172 0.847", "H -0.162 -2.447 -0.016", "H 1.027 -2.062 -2.187", "H -1.432 -1.587 -2.001", "H 3.074 1.052 -2.543", "H 1.469 2.965 -2.816", "H 2.967 2.855 -0.803", "H -2.370 1.282 -0.763", "H -0.912 2.314 -3.051", "H -3.037 -0.439 0.650", "H -0.758 0.462 2.875", "H 0.550 -1.301 2.751", "H -2.578 -1.915 0.714", "H -1.635 -0.726 2.404", "H 1.934 -1.699 3.347", "H 2.093 -0.826 1.264"], "saddle 1": ["O -3.034 0.803 1.462", "Ge -1.135 0.661 0.865", "Ge -1.308 2.135 -1.067", "Ge -1.427 -1.861 0.669", "O 2.022 0.601 0.401", "O 0.573 -0.253 0.410", "F -3.633 -0.088 3.593", "O 3.519 -1.268 1.427", "O 2.544 0.923 -2.115", "O 0.506 -0.826 -2.366", "H -3.659 0.494 0.787", "H -0.645 1.236 2.206", "H -2.270 3.307 -0.780", "H 0.074 2.700 -1.445", "H -1.854 1.341 -2.273", "H -1.586 -2.337 2.128", "H -2.792 -1.974 -0.051", "H -0.434 -2.787 -0.049", "H 2.635 -0.119 0.770", "H 2.253 0.716 -0.590", "H -3.373 0.287 2.652", "H 3.195 -2.146 1.166", "H 4.443 -1.245 1.127", "H 3.395 0.535 -2.371", "H 1.852 0.297 -2.448", "H 0.452 -0.689 -1.392", "H -0.314 -0.442 -2.713"], "the products' complex": ["O 1.173 -0.897 -1.245", "Ge 0.935 -1.630 0.404", "Ge 2.049 -0.323 2.130", "Ge -2.170 -2.502 -0.046", "O -0.848 -1.500 0.712", "O -1.271 2.185 -0.438", "F 0.845 3.226 -0.322", "O 2.650 1.387 -1.100", "O -1.653 0.802 1.814", "O -1.091 0.224 -2.257", "H -0.270 -0.240 -1.948", "H 1.239 -3.129 0.222", "H 1.584 1.137 2.022", "H 1.668 -0.899 3.505", "H 3.571 -0.409 1.931", "H -3.340 -1.528 -0.240", "H -1.631 -3.059 -1.372", "H -2.505 -3.622 0.954", "H -0.130 2.745 -0.368", "H -1.452 1.703 0.421", "H -2.588 0.707 2.049", "H 2.024 2.099 -0.831", "H -0.886 0.545 -3.148", "H -1.379 -0.088 1.461", "H 2.985 1.660 -1.967", "H -1.230 1.475 -1.140", "H 1.718 -0.068 -1.203"]}, "run_times": ["search by a learned potential (OrbMol-v2) plus a model of solvation, 4 runs (27 atoms): 269 to 819 s each on 32 vCPUs (AMD EPYC, Intel Xeon).", "convergence of saddles, with the descents to their ends, by B3LYP-D4 in C-PCM water, in PySCF, 12 runs (27 atoms): 206 to 3,774 s each on 8 vCPUs (AMD EPYC, Intel Xeon).", "relaxation of the lowest candidates by B3LYP-D4 in C-PCM water, in PySCF, 3 runs (27 atoms): 332 to 682 s each on 8 vCPUs (AMD EPYC, Intel Xeon).", "vibrations by B3LYP-D4 in C-PCM water, in PySCF, 7 runs (27 atoms): 632 to 1,181 s each on 32 vCPUs (AMD EPYC, Intel Xeon).", "def2-TZVPD single points in PySCF, in four functionals in SMD water, and in ωB97M-V also in C-PCM and a vacuum, 7 runs (27 atoms): 621 to 966 s each on 8 vCPUs (AMD EPYC, Intel Xeon).", "search by a learned potential (OrbMol-v2) plus a model of solvation, 4 runs (12 to 15 atoms): 18 to 381 s each on 16 vCPUs (AMD EPYC).", "relaxation of the lowest candidates by B3LYP-D4 in C-PCM water, in PySCF, 6 runs (3 to 15 atoms): 17 to 292 s each on 4 vCPUs (AMD EPYC, Intel Xeon).", "vibrations by B3LYP-D4 in C-PCM water, in PySCF, 2 runs (12 to 13 atoms): 171 to 214 s each on 16 vCPUs (AMD EPYC, Intel Xeon).", "vibrations by B3LYP-D4 in C-PCM water, in PySCF, 4 runs (3 to 15 atoms): 7 to 336 s each on 4 vCPUs (AMD EPYC).", "def2-TZVPD single points in PySCF, in four functionals in SMD water, and in ωB97M-V also in C-PCM and a vacuum, 6 runs (3 to 15 atoms): 18 to 201 s each on 4 vCPUs (AMD EPYC).", "search by a learned potential (OrbMol-v2) plus a model of solvation, 2 runs (3 to 4 atoms): 10 to 60 s each on 4 vCPUs (AMD EPYC)."]}